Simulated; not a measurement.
{"material": "amorphous Al₅₀Y₂₄Zr₁₈Ba₈ oxide", "family": "amorphous high-κ oxides", "design": {"base": "Al", "second": "Zr", "second_percent": 18, "third": "Ba", "third_percent": 8, "fourth": "Y", "fourth_percent": 24, "nitrogen": 0}, "nominal_atomic_percent": {"Al": 19.61, "Ba": 3.14, "O": 60.78, "Y": 9.41, "Zr": 7.06}, "method": "One cell of this glass, which learned potentials quenched from the melt and DFT then relaxed. One cell's values scatter about the glass's. Springs kept the hot anions from pairing. So fast a quench leaves more disorder than a real glass has, and the composition may really crystallise or unmix. VASP then calculated the cells in r²SCAN+rVV10 at one k-point, without spin. A cell counts as relaxed if no force is over 0.15 eV/Å. A learned potential proposes how the ions follow a strain or a field, and directions in which it slides are pinned. That can leave one cell's modulus a fifth too high. The moduli are Voigt's averages, an upper bound. Neighbours are counted within 1.32 times the cation's usual distance to its three nearest anions, and their means are over the cations. The mean bond length averages each kind of bond's median. The formation energy is from the elements' crystals and molecules, whose runs had their own cutoff and k-meshes, with no correction. The electrons' responses are plain r²SCAN's. The spectrum is of independent electrons on a finer mesh, with the empty bands raised by HSE06's shift. Tauc's line is fitted where α is 30,000 to 200,000 per cm, and no gap is given where it ends well below the cells' lowest transitions. The index is at 633 nm, from ε∞ in a finite field, with that spectrum's dispersion.", "check_against_measurements": {"summary": "Against measurements on dense films and bulk glasses of oxides and oxynitrides, this method's mean error, and its root-mean-square error in a change, were: density 1% low and 5% (45 cases); Young's modulus 18% low and 21% (29 cases); index 1% high and 3% (34 cases); dielectric constant κ 3% low and 37% (76 cases); Tauc gap 13% low and 23% (31 cases, and 1 with no value). Over amorphous materials of all sorts, they were 1% high and 2% for 50 bond lengths, and 1% high and 13% for 53 coordination numbers. No formation energy or thermal conductivity was compared.", "properties": {"density": {"bar": "met", "least_change_taken_as_resolved": "12%"}, "Young's modulus": {"bar": "missed, with an error in a change of 21% (23% among films), against a bar of 11% and 64% for predicting no change", "least_change_taken_as_resolved": "26%"}, "refractive index": {"bar": "missed, with an error in a change of 4.1% among films, against a bar of 3.5% and 19% for predicting no change", "least_change_taken_as_resolved": "7%"}, "dielectric constant κ": {"bar": "missed, with an error in a change of 37% (45% among films), against a bar of 15% and 90% for predicting no change", "least_change_taken_as_resolved": "57%"}, "Tauc gap": {"bar": "missed, with an error in a change of 23%, against a bar of 9% and 39% for predicting no change", "least_change_taken_as_resolved": "26%"}, "mean bond length": {"bar": "missed, with an error in a change of 2.7% among films, against a bar of 2% and 22% for predicting no change", "least_change_taken_as_resolved": "4%"}, "mean coordination number": {"bar": "missed, with an error in a change of 13% (15% among films), against a bar of 10% and 69% for predicting no change", "least_change_taken_as_resolved": "17%"}}}, "atoms_in_the_cell": {"Al": 19, "Ba": 3, "O": 59, "Y": 9, "Zr": 7}, "density_g_per_cm3": 4.231, "youngs_modulus_gpa": 109.773, "mean_coordination": 5.447, "mean_bond_length_angstrom": 2.13, "formation_energy_ev_per_atom": -3.468, "static_dielectric_constant": 11.773, "refractive_index": 1.835, "tauc_gap_ev": 5.6, "bulk_modulus_gpa": 83.838, "shear_modulus_gpa": 42.821, "electronic_dielectric_constant": 3.288, "hse06_gap_between_levels_at_gamma_ev": 5.349, "failures": [], "structure_from_the_learned_potential": {"cubic_cell_side_angstrom": 10.934, "positions_angstrom": {"Al": [[8.203, 2.032, 5.85], [2.405, 4.063, 3.888], [2.954, 6.926, 9.333], [1.187, 1.503, 3.616], [6.237, 0.829, 4.041], [4.978, 8.555, 10.374], [8.416, 9.972, 5.919], [7.565, 7.22, 0.437], [5.162, 1.33, 6.988], [0.809, 6.805, 0.344], [8.9, 5.256, 10.53], [0.106, 3.367, 5.915], [6.475, 9.746, 8.04], [9.317, 4.644, 7.51], [2.381, 2.669, 1.05], [1.839, 9.744, 10.733], [5.05, 2.595, 0.977], [3.42, 0.999, 4.97], [5.068, 3.829, 5.148]], "Ba": [[1.759, 8.53, 3.609], [9.783, 9.423, 9.19], [4.284, 5.908, 1.663]], "O": [[6.552, 4.553, 4.593], [7.381, 7.782, 3.99], [10.58, 5.472, 0.06], [10.784, 1.993, 4.609], [3.791, 4.936, 4.443], [3.764, 1.49, 1.491], [4.52, 10.869, 4.03], [4.29, 5.966, 8.692], [8.995, 5.291, 3.791], [1.914, 5.823, 10.205], [2.1, 4.097, 2.155], [5.424, 9.988, 0.31], [9.223, 4.083, 9.204], [2.385, 7.504, 7.828], [5.914, 7.158, 10.877], [7.966, 5.583, 1.083], [4.953, 1.934, 8.655], [2.414, 9.912, 1.472], [0.61, 0.146, 10.387], [1.727, 0.081, 4.553], [5.083, 1.998, 5.133], [0.99, 10.291, 7.445], [7.62, 1.978, 4.189], [2.63, 2.37, 4.194], [9.063, 0.577, 6.509], [6.888, 1.962, 6.994], [3.84, 3.512, 0.007], [1.113, 1.616, 1.93], [9.604, 3.21, 1.565], [0.881, 4.457, 4.658], [4.62, 4.136, 6.807], [9.833, 9.645, 4.879], [3.364, 7.978, 10.655], [7.129, 10.355, 4.788], [9.186, 0.165, 1.673], [4.488, 8.478, 2.798], [3.323, 0.895, 6.73], [6.503, 0.105, 2.391], [2.944, 10.345, 9.444], [2.394, 3.571, 8.507], [8.371, 6.816, 9.796], [5.817, 6.848, 6.155], [5.6, 3.66, 2.212], [0.693, 8.366, 10.573], [5.354, 8.532, 8.647], [8.907, 1.236, 10.241], [8.031, 8.823, 0.955], [5.403, 10.464, 6.872], [0.924, 6.72, 2.068], [7.842, 8.981, 7.213], [9.215, 3.413, 6.254], [6.425, 4.359, 9.207], [7.176, 10.652, 9.329], [1.08, 2.753, 10.593], [3.462, 8.278, 5.545], [0.587, 2.022, 7.05], [8.289, 5.932, 7.015], [6.473, 1.89, 0.239], [0.138, 4.715, 7.392]], "Y": [[8.39, 9.553, 3.036], [3.202, 9.523, 7.433], [6.535, 6.479, 8.43], [5.436, 8.738, 4.777], [1.905, 1.249, 8.716], [3.689, 6.245, 6.451], [7.318, 2.309, 9.129], [7.689, 3.738, 2.712], [10.759, 4.869, 2.532]], "Zr": [[10.363, 1.466, 0.665], [4.294, 10.332, 1.948], [0.132, 0.308, 5.984], [0.789, 4.343, 9.341], [4.424, 3.856, 8.886], [7.372, 0.053, 0.428], [7.638, 6.126, 5.076]]}}, "structure_relaxed_by_dft": {"cubic_cell_side_angstrom": 10.909, "positions_angstrom": {"Al": [[8.186, 2.034, 5.825], [2.414, 4.061, 3.881], [2.942, 6.906, 9.315], [1.175, 1.507, 3.609], [6.215, 0.824, 4.03], [4.964, 8.558, 10.326], [8.401, 9.941, 5.899], [7.546, 7.208, 0.435], [5.141, 1.346, 6.961], [0.81, 6.782, 0.358], [8.877, 5.214, 10.538], [0.105, 3.381, 5.916], [6.442, 9.736, 7.995], [9.297, 4.638, 7.513], [2.374, 2.662, 1.043], [1.847, 9.702, 10.715], [5.033, 2.572, 0.985], [3.404, 0.996, 4.952], [5.077, 3.823, 5.122]], "Ba": [[1.679, 8.508, 3.652], [9.774, 9.414, 9.15], [4.251, 5.911, 1.639]], "O": [[6.568, 4.533, 4.585], [7.393, 7.767, 3.982], [10.561, 5.454, 0.075], [10.751, 2.003, 4.609], [3.796, 4.937, 4.434], [3.743, 1.467, 1.486], [4.5, 10.832, 4.021], [4.284, 5.955, 8.673], [9.008, 5.245, 3.802], [1.923, 5.807, 10.207], [2.102, 4.084, 2.15], [5.398, 9.976, 0.305], [9.233, 4.056, 9.202], [2.358, 7.476, 7.813], [5.902, 7.158, 10.819], [7.932, 5.575, 1.103], [4.935, 1.92, 8.638], [2.382, 9.865, 1.495], [0.619, 0.137, 10.368], [1.722, 0.088, 4.544], [5.065, 1.994, 5.103], [0.991, 10.261, 7.429], [7.61, 1.962, 4.166], [2.618, 2.368, 4.184], [9.035, 0.577, 6.499], [6.861, 1.971, 6.955], [3.836, 3.495, 0.008], [1.097, 1.626, 1.929], [9.557, 3.231, 1.5], [0.897, 4.451, 4.662], [4.628, 4.112, 6.786], [9.836, 9.632, 4.87], [3.348, 7.986, 10.618], [7.117, 10.333, 4.773], [9.172, 0.187, 1.679], [4.496, 8.428, 2.791], [3.303, 0.918, 6.716], [6.476, 0.103, 2.383], [2.946, 10.326, 9.428], [2.398, 3.581, 8.487], [8.372, 6.784, 9.789], [5.813, 6.819, 6.132], [5.553, 3.625, 2.249], [0.68, 8.339, 10.557], [5.324, 8.52, 8.598], [8.886, 1.199, 10.2], [8.009, 8.818, 0.94], [5.378, 10.452, 6.822], [0.941, 6.692, 2.082], [7.807, 8.953, 7.185], [9.188, 3.412, 6.255], [6.437, 4.351, 9.184], [7.125, 10.65, 9.285], [1.096, 2.74, 10.562], [3.44, 8.251, 5.527], [0.572, 2.032, 7.056], [8.287, 5.934, 7.018], [6.475, 1.91, 0.249], [0.143, 4.713, 7.373]], "Y": [[8.382, 9.544, 3.022], [3.185, 9.5, 7.406], [6.531, 6.474, 8.404], [5.43, 8.699, 4.775], [1.924, 1.26, 8.702], [3.678, 6.226, 6.434], [7.309, 2.282, 9.094], [7.659, 3.723, 2.692], [10.745, 4.835, 2.523]], "Zr": [[10.339, 1.465, 0.639], [4.269, 10.284, 1.959], [0.131, 0.323, 5.977], [0.777, 4.339, 9.328], [4.422, 3.85, 8.865], [7.344, 0.048, 0.42], [7.651, 6.109, 5.073]]}}, "run_times": ["melt and quench on the learned potential PET-MAD-S 1.6 (with VASP's single points, to correct its pressure), 6 runs (97 to 102 atoms): 5,215 to 8,200 s each on 4 vCPUs (AMD EPYC).", "r²SCAN+rVV10 relaxation in VASP, 6 runs (97 to 102 atoms): 290 to 2,021 s each on 16 vCPUs (AMD EPYC, Intel Xeon).", "r²SCAN response to a field in VASP, 4 runs (97 to 102 atoms): 1,228 to 2,127 s each on 16 vCPUs (AMD EPYC, Intel Xeon).", "r²SCAN+rVV10 force constants in VASP, 4 runs (97 to 102 atoms): 372 to 768 s each on 16 vCPUs (AMD EPYC).", "r²SCAN+rVV10 elastic constants in VASP, 6 runs (97 to 102 atoms): 662 to 1,383 s each on 16 vCPUs (AMD EPYC, Intel Xeon).", "HSE06 levels in VASP, 4 runs (97 to 102 atoms): 291 to 417 s each on 16 vCPUs (AMD EPYC).", "r²SCAN optical spectrum in VASP, 4 runs (97 to 102 atoms): 522 to 1,052 s each on 16 vCPUs (AMD EPYC, Intel Xeon)."]}